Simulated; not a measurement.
{"formula": "CaVO3", "space_group": "Pnma", "property": "band gap", "method": {"name": "HSE06, without phonons or spin–orbit coupling", "program": "dft", "known_error": "In our tests on seven magnetic oxides of Ti or V, HSE06's gap was 0.9 to 2.2 eV wider than the measured one."}, "notes": ["HSE06 can hold up moments and open a false gap in a compound that is really a metal, as many with one d electron or a mixed valence are.", "Coordinates of k are in the reciprocal axes of the conventional cell.", "The remaining notes are on the crystal's structure and ground state.", "r²SCAN+U can choose the wrong magnetic order, or give one to a crystal that really has none.", "A U can give moments to a compound with one d electron that really has none, as it does the metal SrVO₃, and VO₂, whose ions really pair."], "values": {"band_gap_eV": 1.72, "gap_type": "indirect", "valence_top_at": "zone-boundary point k = (0, 0, 0.5)", "conduction_bottom_at": "Γ", "least_direct_gap_eV": 1.76, "least_direct_gap_at": "zone-boundary point k = (0, 0.5, 0)", "sizes_of_the_largest_moments_within_atomic_spheres_μB": {"V": 0.76}}, "structure": {"cell": {"a": 5.304, "b": 7.666, "c": 5.296}, "sites": [["Ca", "4c", 0.036, 0.25, 0.4959], ["V", "4a", 0, 0, 0], ["O", "4c", 0.4849, 0.25, 0.5682], ["O", "8d", 0.2188, 0.5347, 0.7016]], "relaxed_in": "r²SCAN+U (U = 1 eV on V)", "starting_structure": "a calculated one from the Materials Project"}, "ground_state": {"method": "r²SCAN+U", "program": "dft", "energy_above_hull_meV_per_atom": 0, "band_gap_eV": 0.35, "magnetic_order": "antiferromagnetic"}, "run_times": {"this_property": ["HSE06 single point with band energies (20 atoms, 32 k-points, bands at 2 k-points, spin-polarised): 5.7 min on 16 vCPUs (AMD EPYC)."]}}